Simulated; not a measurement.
{"formula": "Ba4Zn3Ga5", "space_group": "P-6m2", "property": "magnetic moments under pressure", "method": {"name": "r²SCAN, from cells of slightly less and more volume with the shape and atoms relaxed, at 0 K", "program": "dft", "known_error": "In our tests of r²SCAN on three strongly magnetic metals, the net moment's fall with pressure was within 12% of the measured one in two of them, but three times too small in YFe₂, and in 29 crystals whose d ln m/d ln V was 1 or more, another meta-GGA found no magnetic order in half, and typically differed by a factor of two in the rest."}, "caution": "The crystal's structure or ground state is in some doubt; see the notes after the results.", "values": {"log_moment_slope_with_log_volume": -0.04, "hydrostatic_bulk_modulus_GPa": 38.4}, "structure": {"cell": {"a": 4.402, "c": 20.513}, "sites": [["Ba", "2g", 0, 0, 0.1253], ["Ba", "2g", 0, 0, 0.3747], ["Zn", "1c", "1/3", "2/3", 0], ["Zn", "2i", "2/3", "1/3", 0.2502], ["Ga", "1d", "1/3", "2/3", 0.5], ["Ga", "1e", "2/3", "1/3", 0], ["Ga", "1f", "2/3", "1/3", 0.5], ["Ga", "2h", "1/3", "2/3", 0.2501]], "relaxed_in": "r²SCAN", "starting_structure": "a calculated one, made by putting other elements into a structure from the Materials Project or the Crystallography Open Database and relaxing it with the learned potential PET-OMat"}, "ground_state": {"method": "r²SCAN", "program": "dft", "energy_above_hull_meV_per_atom": 30, "magnetic_order": "ferrimagnetic", "kind_of_order_is_decided_in_this_method": false}, "notes_on_the_results": {"notes": ["With 2% less and more volume (steps of 0.02 in ln V), and the shape and atoms relaxed, in the same magnetic order, the pressure changes by +0.80 and −0.74 GPa, which is a bulk modulus of 38.4 GPa. Each 1% of volume changes a by 0.30% and c by 0.40%.", "The integral of the spin density's size, which is 0.13 μB per atom, changes by +0.04% when squeezed and by −0.10% when stretched, so d ln m/d ln V is −0.04. The net moment changes by +0.005 and −0.005 μB per formula unit.", "The remaining notes are on the crystal's structure and ground state.", "The magnetic order is undecided, since a rougher run with opposed spins, which are slight within the atomic spheres, ended near or below parallel spins and wasn't followed up. DFT often gives a metal weak moments that the real one lacks, so this one's may not be real."]}, "run_times": {"this_property": ["r²SCAN relaxation in a fixed cell, 7 runs (12 atoms, 363 k-points, spin-polarised): from 59 s to 2.0 min (both of those: 2 steps) on 16 vCPUs (Intel Xeon), summing to 9.2 min."]}}